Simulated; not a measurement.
{"series": "Ions by the loss of X from Se(SiMe3)X, in the gas", "what_changes": "the ligand X", "about": "These values are gathered from the members' own records, and the series may have further members that aren't given here. A pair of members is compared in the methods that have both. The methods disagree on it if two put it in opposite orders, each by more than any stated margin, and it's otherwise too close to tell if one is within that margin. Signs are counted likewise. A percentage is null where the mean size is within the margin. Agreement between methods doesn't show that they're right.", "quantities": [{"quantity": "the threshold at 0 K of dissociative attachment, with the electron on what is lost, in eV", "methods_and_checks": ["A threshold is the least energy that an electron has to bring for the parts at rest, with no barrier or resonance calculated, and a negative one means that the step gives out energy. Single points in PySCF, in a triple-zeta basis with diffuse functions (quadruple zeta for CCSD(T)), on ωB97X-D3(BJ) structures, with a shared spin–orbit shift and, unless the value is vertical, zero-point energy. A member may never have been made. Each ion has the lowest form that any start reached. Other isomers weren't searched for, and may lie lower. Thresholds of attachment aren't checked against measurements."], "members": [{"member": "e⁻ + SeH(SiMe3) → Se(SiMe3) + H⁻ (X = H)", "ωB97M-V": 2.48, "PBE0-D3(BJ)": 2.62, "r²SCAN-D4": 2.56, "B2GP-PLYP-D3(BJ)": 2.68, "CCSD(T)": 2.57}, {"member": "e⁻ + Se(SiMe3)2 → Se(SiMe3) + SiMe3⁻ (X = SiMe3, trimethylsilyl)", "ωB97M-V": 2.67, "PBE0-D3(BJ)": 2.78, "r²SCAN-D4": 2.72, "B2GP-PLYP-D3(BJ)": 2.8, "CCSD(T)": 2.67}, {"member": "e⁻ + Se(SiMe3)F → Se(SiMe3) + F⁻ (X = F)", "ωB97M-V": -0.01, "PBE0-D3(BJ)": 0.02, "r²SCAN-D4": 0.02, "B2GP-PLYP-D3(BJ)": -0.1, "CCSD(T)": -0.02}, {"member": "e⁻ + Se(SiMe3)Cl → Se(SiMe3) + Cl⁻ (X = Cl)", "ωB97M-V": -0.96, "PBE0-D3(BJ)": -0.85, "r²SCAN-D4": -0.94, "B2GP-PLYP-D3(BJ)": -0.94, "CCSD(T)": -0.93}], "agreement": {"margin": 0.05, "all methods": {"on_each_member's_sign": {"agree": 3, "disagree": 0, "too_close_to_tell": 1}, "on_each_pair's_order": {"agree": 6, "disagree": 0}}, "PBE0-D3(BJ) against ωB97M-V": {"on_each_member's_sign": {"agree": 3, "disagree": 0, "too_close_to_tell": 1}, "on_each_pair's_order": {"agree": 6, "disagree": 0}, "mean_difference": 0.0975, "mean_absolute_difference_as_percent_of_the_mean_size": 6.4, "mean_absolute_difference_in_changes_between_members_as_percent_of_their_mean_size": 2.5}, "r²SCAN-D4 against ωB97M-V": {"on_each_member's_sign": {"agree": 3, "disagree": 0, "too_close_to_tell": 1}, "on_each_pair's_order": {"agree": 6, "disagree": 0}, "mean_difference": 0.045, "mean_absolute_difference_as_percent_of_the_mean_size": 2.9, "mean_absolute_difference_in_changes_between_members_as_percent_of_their_mean_size": 1.5}, "B2GP-PLYP-D3(BJ) against ωB97M-V": {"on_each_member's_sign": {"agree": 3, "disagree": 0, "too_close_to_tell": 1}, "on_each_pair's_order": {"agree": 6, "disagree": 0}, "mean_difference": 0.065, "mean_absolute_difference_as_percent_of_the_mean_size": 7.2, "mean_absolute_difference_in_changes_between_members_as_percent_of_their_mean_size": 7.3}, "CCSD(T) against ωB97M-V": {"on_each_member's_sign": {"agree": 3, "disagree": 0, "too_close_to_tell": 1}, "on_each_pair's_order": {"agree": 6, "disagree": 0}, "mean_difference": 0.0275, "mean_absolute_difference_as_percent_of_the_mean_size": 2.1, "mean_absolute_difference_in_changes_between_members_as_percent_of_their_mean_size": 2.5}}}, {"quantity": "the threshold at 0 K of dissociative ionisation, in eV", "methods_and_checks": ["A threshold is the least energy that an electron has to bring for the parts at rest, with no barrier or resonance calculated, and a negative one means that the step gives out energy. Single points in PySCF, in a triple-zeta basis with diffuse functions (quadruple zeta for CCSD(T)), on ωB97X-D3(BJ) structures, with a shared spin–orbit shift and, unless the value is vertical, zero-point energy. A member may never have been made. Each ion has the lowest form that any start reached. Other isomers weren't searched for, and may lie lower. The check that follows covers only the members that are marked as within it. On 16 measured thresholds of dissociative ionisation (of halomethanes, three hydrides and three carbonyls), ωB97M-V is off by a mean of 0.25 eV (2.1%), which passes the limit of 3% that was set beforehand, as do its trends."], "members": [{"member": "e⁻ + SeH(SiMe3) → Se(SiMe3)⁺ + H + 2 e⁻ (X = H)", "ωB97M-V": 11.66, "PBE0-D3(BJ)": 11.57, "r²SCAN-D4": 11.62, "B2GP-PLYP-D3(BJ)": 11.58, "CCSD(T)": 11.75}, {"member": "e⁻ + Se(SiMe3)2 → Se(SiMe3)⁺ + SiMe3 + 2 e⁻ (X = SiMe3, trimethylsilyl)", "ωB97M-V": 12.01, "PBE0-D3(BJ)": 11.86, "r²SCAN-D4": 11.79, "B2GP-PLYP-D3(BJ)": 11.97, "CCSD(T)": 12.05}, {"member": "e⁻ + Se(SiMe3)F → Se(SiMe3)⁺ + F + 2 e⁻ (X = F)", "ωB97M-V": 11.74, "PBE0-D3(BJ)": 11.61, "r²SCAN-D4": 11.69, "B2GP-PLYP-D3(BJ)": 11.64, "CCSD(T)": 11.79}, {"member": "e⁻ + Se(SiMe3)Cl → Se(SiMe3)⁺ + Cl + 2 e⁻ (X = Cl)", "ωB97M-V": 11.05, "PBE0-D3(BJ)": 11.04, "r²SCAN-D4": 11.02, "B2GP-PLYP-D3(BJ)": 10.96, "CCSD(T)": 11.06}], "agreement": {"margin": 0.05, "all methods": {"on_each_member's_sign": {"agree": 4, "disagree": 0}, "on_each_pair's_order": {"agree": 5, "disagree": 0, "too_close_to_tell": 1}}, "PBE0-D3(BJ) against ωB97M-V": {"on_each_member's_sign": {"agree": 4, "disagree": 0}, "on_each_pair's_order": {"agree": 5, "disagree": 0, "too_close_to_tell": 1}, "mean_difference": -0.095, "mean_absolute_difference_as_percent_of_the_mean_size": 0.8, "mean_absolute_difference_in_changes_between_members_as_percent_of_their_mean_size": 15.5}, "r²SCAN-D4 against ωB97M-V": {"on_each_member's_sign": {"agree": 4, "disagree": 0}, "on_each_pair's_order": {"agree": 6, "disagree": 0}, "mean_difference": -0.085, "mean_absolute_difference_as_percent_of_the_mean_size": 0.7, "mean_absolute_difference_in_changes_between_members_as_percent_of_their_mean_size": 19.6}, "B2GP-PLYP-D3(BJ) against ωB97M-V": {"on_each_member's_sign": {"agree": 4, "disagree": 0}, "on_each_pair's_order": {"agree": 6, "disagree": 0}, "mean_difference": -0.0775, "mean_absolute_difference_as_percent_of_the_mean_size": 0.7, "mean_absolute_difference_in_changes_between_members_as_percent_of_their_mean_size": 6.4}, "CCSD(T) against ωB97M-V": {"on_each_member's_sign": {"agree": 4, "disagree": 0}, "on_each_pair's_order": {"agree": 5, "disagree": 0, "too_close_to_tell": 1}, "mean_difference": 0.0475, "mean_absolute_difference_as_percent_of_the_mean_size": 0.4, "mean_absolute_difference_in_changes_between_members_as_percent_of_their_mean_size": 8.4}}}, {"quantity": "the threshold at 0 K of dissociative attachment, with the electron on what remains, in eV", "methods_and_checks": ["A threshold is the least energy that an electron has to bring for the parts at rest, with no barrier or resonance calculated, and a negative one means that the step gives out energy. Single points in PySCF, in a triple-zeta basis with diffuse functions (quadruple zeta for CCSD(T)), on ωB97X-D3(BJ) structures, with a shared spin–orbit shift and, unless the value is vertical, zero-point energy. A member may never have been made. Each ion has the lowest form that any start reached. Other isomers weren't searched for, and may lie lower. Thresholds of attachment aren't checked against measurements."], "members": [{"member": "e⁻ + SeH(SiMe3) → Se(SiMe3)⁻ + H (X = H)", "ωB97M-V": 0.85, "PBE0-D3(BJ)": 0.83, "r²SCAN-D4": 0.82, "B2GP-PLYP-D3(BJ)": 0.79, "CCSD(T)": 0.78}, {"member": "e⁻ + Se(SiMe3)2 → Se(SiMe3)⁻ + SiMe3 (X = SiMe3, trimethylsilyl)", "ωB97M-V": 1.2, "PBE0-D3(BJ)": 1.13, "r²SCAN-D4": 0.99, "B2GP-PLYP-D3(BJ)": 1.17, "CCSD(T)": 1.08}, {"member": "e⁻ + Se(SiMe3)F → Se(SiMe3)⁻ + F (X = F)", "ωB97M-V": 0.93, "PBE0-D3(BJ)": 0.87, "r²SCAN-D4": 0.88, "B2GP-PLYP-D3(BJ)": 0.85, "CCSD(T)": 0.81}, {"member": "e⁻ + Se(SiMe3)Cl → Se(SiMe3)⁻ + Cl (X = Cl)", "ωB97M-V": 0.24, "PBE0-D3(BJ)": 0.3, "r²SCAN-D4": 0.22, "B2GP-PLYP-D3(BJ)": 0.16, "CCSD(T)": 0.09}], "agreement": {"margin": 0.05, "all methods": {"on_each_member's_sign": {"agree": 4, "disagree": 0}, "on_each_pair's_order": {"agree": 5, "disagree": 0, "too_close_to_tell": 1}}, "PBE0-D3(BJ) against ωB97M-V": {"on_each_member's_sign": {"agree": 4, "disagree": 0}, "on_each_pair's_order": {"agree": 5, "disagree": 0, "too_close_to_tell": 1}, "mean_difference": -0.0225, "mean_absolute_difference_as_percent_of_the_mean_size": 6.5, "mean_absolute_difference_in_changes_between_members_as_percent_of_their_mean_size": 14.5}, "r²SCAN-D4 against ωB97M-V": {"on_each_member's_sign": {"agree": 4, "disagree": 0}, "on_each_pair's_order": {"agree": 6, "disagree": 0}, "mean_difference": -0.0775, "mean_absolute_difference_as_percent_of_the_mean_size": 9.6, "mean_absolute_difference_in_changes_between_members_as_percent_of_their_mean_size": 19.9}, "B2GP-PLYP-D3(BJ) against ωB97M-V": {"on_each_member's_sign": {"agree": 4, "disagree": 0}, "on_each_pair's_order": {"agree": 6, "disagree": 0}, "mean_difference": -0.0625, "mean_absolute_difference_as_percent_of_the_mean_size": 7.8, "mean_absolute_difference_in_changes_between_members_as_percent_of_their_mean_size": 5.7}, "CCSD(T) against ωB97M-V": {"on_each_member's_sign": {"agree": 4, "disagree": 0}, "on_each_pair's_order": {"agree": 5, "disagree": 0, "too_close_to_tell": 1}, "mean_difference": -0.115, "mean_absolute_difference_as_percent_of_the_mean_size": 14.3, "mean_absolute_difference_in_changes_between_members_as_percent_of_their_mean_size": 8.1}}}]}